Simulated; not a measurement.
{"formula": "BaGa4O7", "space_group": "Pmn2_1", "property": "point defect", "of": {"defect": "O vacancy", "site": ["O", "4b", 0.1265, 0.7232, 0.8597]}, "method": {"name": "r²SCAN supercell at one k-point, searched from several starting structures in PBEsol, corrected for its size, and set against HSE06's band edges", "program": "VASP 6.6.1, with our DFT code for the band edges and the permittivity, and pydefect 0.10.1 for the correction", "known_error": "Seven anion vacancies' levels were 0.6 eV from measured ones on average; formation energies were 0.5 eV off for Schottky and Frenkel pairs, nearly all in halides, and a like calculation of neutral oxygen vacancies was 0.8 eV off."}, "notes": ["The remaining notes are on the crystal's structure and ground state.", "The gap in r²SCAN is typically 20 to 30% too narrow, by our tests."], "caution": "Some of these results are doubtful; see the notes after them.", "values": {"host_band_gap_eV": 4.58, "stable_charges": [2, 0], "further_charges_may_be_stable": true, "transition_levels": [{"charges": "+2/0", "above_valence_band_eV": 2.65, "below_conduction_band_eV": 1.93}], "formation_energy_with_fermi_level_at_valence_band_top_eV": {"+2": -4.98, "+1": -1.54, "0": 0.31}, "formation_energy_with_fermi_level_in_mid_gap_eV": -0.4, "growth_for_these_energies": {"favours_the_defect": "most", "chemical_potentials_from_elements_at_0_K_eV": {"O": -3.38}, "in_equilibrium_with": ["the phases into which the crystal would decompose, in its place", "solid Ba₂Ga₆O₁₁ from the Materials Project", "solid BaGa₁₂O₁₉ from the Materials Project", "solid GaO from our own calculations"]}, "opposite_growth": {"chemical_potentials_from_elements_at_0_K_eV": {"O": -1.1}, "in_equilibrium_with": ["the phases into which the crystal would decompose, in its place", "O₂ gas at 1000 K and 1 bar"], "adds_to_formation_energy_eV": 2.28}}, "structure": {"cell": {"a": 13.109, "b": 5.237, "c": 4.985}, "sites": [["Ba", "2a", 0, 0.1772, 0], ["Ga", "4b", 0.1172, 0.6782, 0.4955], ["Ga", "4b", 0.249, 0.1871, 0.4841], ["O", "2a", 0, 0.8244, 0.3799], ["O", "4b", 0.1265, 0.7232, 0.8597], ["O", "4b", 0.1282, 0.3399, 0.4109], ["O", "4b", 0.2319, 0.8505, 0.3551]], "relaxed_in": "r²SCAN", "starting_structure": "a calculated one from the Alexandria database"}, "ground_state": {"method": "r²SCAN", "program": "our DFT code", "energy_above_hull_meV_per_atom": 37, "magnetic_order": "none"}, "notes_on_the_results": {"notes": ["Charges from +2 to 0 were calculated, in a supercell of 96 atoms whose images lie 10.5 Å apart. There, at one mean-value k-point, away from Γ, VASP relaxed ten defect structures with PBEsol, and then, with r²SCAN, the best at each charge that the defect held. A relaxation stops, often at its first step in the second functional, once it is predicted to gain under 4 meV more in the first or 8 meV in the second, and that gain is counted. One that runs out of steps may have up to 50 meV left. The size correction (after Kumagai and Oba) uses a static permittivity of 10.8 to 15.2 by axis. Of three sites it is on the one that is lowest at a charge of +2, by 1.66 and 1.75 eV in PBEsol. Its other charges were started only there, and on another site its levels may differ. Of the four sites that O has, only three were calculated.", "Aligned by the mean electrostatic potential, HSE06's valence-band top lies 0.78 eV below r²SCAN's, and its conduction-band bottom 0.35 eV above r²SCAN's, whose gap is 3.45 eV with the supercell's settings. Unless it is said below, a deep level stays put while those edges move, so its depth changes by that edge's shift.", "The level (+2/0) takes more than one electron at once (negative U), and there the charge +1 lies 0.79 eV higher.", "At a charge of +2, one Ga atom nearby moves 1.1 Å away from the site, and then has 4 O at 1.79 to 1.99 Å, while one other Ga atom moves 0.9 Å away from the site. At a charge of 0, its 2 nearest Ga (at first 1.81 to 1.83 Å away) move about 0.3 Å inwards.", "These energies put the crystal 31 meV per atom above its competing phases of other formulas, so it is taken as level with them, which narrows the chemical potentials' range or fixes them.", "No run was made at a negative charge, since the search stops where PBEsol shows no level of the defect's own for more electrons, so such a state isn't ruled out.", "O₂ is taken as no richer than at 1000 K and 1 bar, and all else is at 0 K. With the Fermi level less than 2.49 eV above the valence-band top its energy is below zero, so it would form until it had pushed the Fermi level back.", "Only the nearest neighbours are listed, so longer bonds may be left out. HSE06 often makes so wide a gap too narrow, by a few tenths of an eV or, in the widest, by over 2 eV, so levels may lie further from one edge or both than is given, and one just inside the true gap may be missed. The edges' error also passes into the formation energies of charged states, and of those with a shallow or localised carrier.", "The remaining notes are on the crystal's structure and ground state.", "The crystal lies 37 meV per atom above another structure of this formula, one built by analogy with a form of BaFe₄O₇, in space group P6_3/m."]}, "run_times": {"this_property": ["Our DFT code, r²SCAN single point (24 atoms, 32 k-points): 17 s on 4 vCPUs (AMD EPYC).", "Our DFT code, HSE06 single point (24 atoms, 18 k-points): 84 s on 16 vCPUs (AMD EPYC).", "Our DFT code, r²SCAN single point with band energies (24 atoms, 64 k-points, bands at 4 k-points): 24 s on 4 vCPUs (AMD EPYC).", "Our DFT code, r²SCAN DFPT Γ-point phonons, permittivity and Born charges with their ground state (24 atoms, 32 k-points, further k-points of its own for the field's response): 2.0 min on 16 vCPUs (AMD EPYC).", "pydefect, finite-size charge corrections, 8 runs: 2 to 3 s each on 4 vCPUs (AMD EPYC), summing to 20 s.", "Its runs, timed or not, include those on the perfect crystal, and any on an element, but not those behind its hull of competing phases."]}}